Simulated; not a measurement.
{"formula": "SrCoGe2", "space_group": "R-3m", "property": "magnetic ground state among collinear orders", "method": {"name": "r²SCAN", "program": "dft", "known_error": "On metals of V to Ni other than oxides and halides in our tests, it told rightly whether a magnet has a net moment or is an antiferromagnet in 82 of 96, made strong magnets' net moments 14% too large on average, and gave moments to 13 of 22 that have no magnetic order. Its competing phases and elements may have used any of our builds. Put on one zero, their energies agreed within 0.13 meV per atom in nine of ten, but about one magnetic run in fifty ended in another state."}, "notes": ["The moments are spins alone, and a site's is that within a sphere whose radius is about 0.4 of its atom's shortest bond.", "Moments that are too large can reverse the polarisation's sign, as they do in iron.", "r²SCAN puts the magnetic metals Cr, Fe and Co too low in energy beside many of their compounds, so one that has been made can seem unstable, most of all where that element is among its competing phases.", "In our tests r²SCAN made most magnetic metals' net moments too large, a few by over half. A weak moment can be several times too large, and even a large one may not be real."], "caution": "Some of these results are doubtful; see the notes after them.", "values": {"magnetic_order": "ferromagnetic", "kind_of_order_is_decided_in_this_method": true, "net_moment_μB_per_formula_unit": 0.93, "magnetisation_T": 0.13, "site_moments_μB": {"Co": 1.01}, "spin_polarisation_at_fermi_level_percent": -47, "list_of_orders": [{"order": "parallel spins", "energy_meV_per_magnetic_atom": 0}, {"order": "spins opposed in none of the Co–Co pairs at 4.04 Å, all at 6.15 Å and none at 7.00 Å", "energy_meV_per_magnetic_atom": 10.9}, {"order": "spins opposed in 2/3 of the Co–Co pairs at 4.04 Å, 1/3 at 6.15 Å and 1/3 at 7.00 Å", "energy_meV_per_magnetic_atom": 33}, {"order": "spins opposed in 2/3 of the Co–Co pairs at 4.04 Å, 2/3 at 6.15 Å and 2/3 at 7.00 Å", "energy_meV_per_magnetic_atom": 34}]}, "structure": {"cell": {"a": 4.043, "c": 17.053}, "sites": [["Sr", "3a", 0, 0, 0], ["Co", "3b", 0, 0, 0.5], ["Ge", "6c", 0, 0, 0.2082]], "relaxed_in": "r²SCAN", "starting_structure": "a calculated one from the Alexandria database"}, "ground_state": {"method": "r²SCAN", "program": "dft", "energy_above_hull_meV_per_atom": 86}, "notes_on_the_results": {"notes": ["By their coarse meshes of k-points, the list's energies can be several meV off.", "The polarisation is averaged over about 0.1 eV, and is negative since it favours the minority spin.", "Another structure of this formula, one built by analogy with a form of SrNiGe₂, in space group Cmcm, lies 23 meV per atom below the crystal.", "This is the lowest state found from seven collinear starts. The list's distances and energies, per Co, are from rougher runs with fewer k-points, on the structure relaxed from parallel spins. With the two compared states relaxed and with the full k-points, the best other state lies 7.2 meV per Co higher. The list leaves out further states, from +38 up."]}}